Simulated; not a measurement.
{"series": "Reduction of Sn(IV) with n × chloride, at a net charge of 0, to Sn(II), with a proton for each electron", "what_changes": "the number of ligands, n", "about": "These values are gathered from the members' own records, and the series may have further members that aren't given here. A pair of members is compared in the methods that have both. The methods disagree on it if two put it in opposite orders, each by more than any stated margin, and it's otherwise too close to tell if one is within that margin. Signs are counted likewise. A percentage is null where the mean size is within the margin. Agreement between methods doesn't show that they're right.", "quantities": [{"quantity": "standard potential against the hydrogen electrode, in V, with 12 outer waters", "methods_and_checks": ["Single points in def2-TZVPD and SMD water, with any CCSD(T) in a local approximation (DLPNO) and near its basis limit, on B3LYP-D4's structures and vibrations of the lowest forms that a learned potential proposed, at 25 °C. Any CCSD(T) has ωB97M-V's outer waters. All methods share their arrangements, which scatter by about 6 kJ/mol a solute, so small differences between members may be chance. Against 76 potentials that were measured, or follow from measured constants, ωB97M-V's values with 12 outer waters were 0.20 V off on average (34% of their mean size), with a mean error of +0.12. The other methods' average misses were: PBE0-D3(BJ) 0.19, r²SCAN-D4 0.31, CCSD(T) 0.08 (on 12). Between like-charged cases that differ only in the ion or the ligand, the 104 changes were off by 35% of their measured mean size, and 96% of the 83 of 0.2 V or more had the right sign. Within one oxidation state, the 46 changes were off by 14% of their measured mean size, and 100% of the 35 of 0.2 V or more had the right sign. The check of ωB97M-V, whose marks were 0.3 V, 50% and 85%, was passed."], "members": [{"member": "n = 1", "note": "[SnCl(OH)₃(H₂O)₂] + 2 H⁺ + 2 e⁻ ⇌ [SnCl(OH)(H₂O)₂] + 2 H₂O.", "ωB97M-V": 0.11, "PBE0-D3(BJ)": 0.18, "r²SCAN-D4": 0.01, "CCSD(T)": 0.07}, {"member": "n = 2", "note": "[SnCl₂(OH)₂(H₂O)₂] + 2 H⁺ + 2 e⁻ ⇌ [SnCl₂(H₂O)] + 3 H₂O.", "ωB97M-V": 0.19, "PBE0-D3(BJ)": 0.37, "r²SCAN-D4": 0.15, "CCSD(T)": 0.18}], "agreement": {"margin": 0.05, "all methods": {"on_each_member's_sign": {"agree": 1, "disagree": 0, "too_close_to_tell": 1}, "on_each_pair's_order": {"agree": 1, "disagree": 0}}, "PBE0-D3(BJ) against ωB97M-V": {"on_each_member's_sign": {"agree": 2, "disagree": 0}, "on_each_pair's_order": {"agree": 1, "disagree": 0}, "mean_difference": 0.125, "mean_absolute_difference_as_percent_of_the_mean_size": 83.3, "mean_absolute_difference_in_changes_between_members_as_percent_of_their_mean_size": 137.5}, "r²SCAN-D4 against ωB97M-V": {"on_each_member's_sign": {"agree": 1, "disagree": 0, "too_close_to_tell": 1}, "on_each_pair's_order": {"agree": 1, "disagree": 0}, "mean_difference": -0.07, "mean_absolute_difference_as_percent_of_the_mean_size": 46.7, "mean_absolute_difference_in_changes_between_members_as_percent_of_their_mean_size": 75.0}, "CCSD(T) against ωB97M-V": {"on_each_member's_sign": {"agree": 2, "disagree": 0}, "on_each_pair's_order": {"agree": 1, "disagree": 0}, "mean_difference": -0.025, "mean_absolute_difference_as_percent_of_the_mean_size": 16.7, "mean_absolute_difference_in_changes_between_members_as_percent_of_their_mean_size": 37.5}}}, {"quantity": "standard potential against the hydrogen electrode, in V, with no outer waters", "methods_and_checks": ["Single points in def2-TZVPD and SMD water, with any CCSD(T) in a local approximation (DLPNO) and near its basis limit, on B3LYP-D4's structures and vibrations of the lowest forms that a learned potential proposed, at 25 °C. Each species' form was chosen by ωB97M-V, allowing for outer waters, and so needn't be its lowest without them, or in another method. Against 76 potentials that were measured, or follow from measured constants, ωB97M-V's values with no outer waters were 0.47 V off on average (83% of their mean size), with a mean error of +0.43. The other methods' average misses were: PBE0-D3(BJ) 0.36, r²SCAN-D4 0.27, LC-ωPBE-D3(BJ) 0.44, CCSD(T) 0.29 (on 12). Between like-charged cases that differ only in the ion or the ligand, the 104 changes were off by 29% of their measured mean size, and 99% of the 83 of 0.2 V or more had the right sign. Within one oxidation state, the 46 changes were off by 18% of their measured mean size, and 100% of the 35 of 0.2 V or more had the right sign. The check of ωB97M-V, whose marks were 0.3 V, 50% and 85%, was missed."], "members": [{"member": "n = 1", "note": "[SnCl(OH)₃(H₂O)₂] + 2 H⁺ + 2 e⁻ ⇌ [SnCl(OH)(H₂O)₂] + 2 H₂O.", "ωB97M-V": 0.33, "PBE0-D3(BJ)": 0.4, "r²SCAN-D4": 0.23, "LC-ωPBE-D3(BJ)": 0.23, "CCSD(T)": 0.29}, {"member": "n = 2", "note": "[SnCl₂(OH)₂(H₂O)₂] + 2 H⁺ + 2 e⁻ ⇌ [SnCl₂(H₂O)] + 3 H₂O.", "ωB97M-V": 0.45, "PBE0-D3(BJ)": 0.54, "r²SCAN-D4": 0.36, "LC-ωPBE-D3(BJ)": 0.37, "CCSD(T)": 0.44}], "agreement": {"margin": 0.05, "all methods": {"on_each_member's_sign": {"agree": 2, "disagree": 0}, "on_each_pair's_order": {"agree": 1, "disagree": 0}}, "PBE0-D3(BJ) against ωB97M-V": {"on_each_member's_sign": {"agree": 2, "disagree": 0}, "on_each_pair's_order": {"agree": 1, "disagree": 0}, "mean_difference": 0.08, "mean_absolute_difference_as_percent_of_the_mean_size": 20.5, "mean_absolute_difference_in_changes_between_members_as_percent_of_their_mean_size": 16.7}, "r²SCAN-D4 against ωB97M-V": {"on_each_member's_sign": {"agree": 2, "disagree": 0}, "on_each_pair's_order": {"agree": 1, "disagree": 0}, "mean_difference": -0.095, "mean_absolute_difference_as_percent_of_the_mean_size": 24.4, "mean_absolute_difference_in_changes_between_members_as_percent_of_their_mean_size": 8.3}, "LC-ωPBE-D3(BJ) against ωB97M-V": {"on_each_member's_sign": {"agree": 2, "disagree": 0}, "on_each_pair's_order": {"agree": 1, "disagree": 0}, "mean_difference": -0.09, "mean_absolute_difference_as_percent_of_the_mean_size": 23.1, "mean_absolute_difference_in_changes_between_members_as_percent_of_their_mean_size": 16.7}, "CCSD(T) against ωB97M-V": {"on_each_member's_sign": {"agree": 2, "disagree": 0}, "on_each_pair's_order": {"agree": 1, "disagree": 0}, "mean_difference": -0.025, "mean_absolute_difference_as_percent_of_the_mean_size": 6.4, "mean_absolute_difference_in_changes_between_members_as_percent_of_their_mean_size": 25.0}}}]}